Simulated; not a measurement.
{"formula": "Sr4Fe3O10", "space_group": "I4/mmm", "property": "optical response and colour of a metal", "method": {"name": "r²SCAN+U (U = 2.5 eV on Fe)", "program": "dft", "known_error": "In our tests on 21 metals, its reflectance near 633 nm missed the measured one by 4 percentage points in the median, but by 19 to 28 in copper, TiN and AuAl₂, and in an earlier test by 38 in VN."}, "notes": ["The spectrum is that of independent particles, without local fields or spin–orbit coupling. The free electrons' damping isn't calculated, but taken as 0.1 eV. The transitions between bands are smeared by 0.1 eV, and their lifetimes, which would smooth peaks and dips, are left out.", "A reflectance is a flat surface's at normal incidence, and the colour is that of its mirror reflection in daylight. They and ε are means over polarisations. The film is free-standing and has that mean ε, and the sunlight is AM1.5G. The sphere is far smaller than the wavelength, and a value for a range is a mean over photon energy. The dip is the lowest clear local minimum from 390 to 750 nm, and its place is only rough.", "These are the figures of the magnetic order that is given, and can change much with that order. The plasma energy and colour can be far off if the moments are false.", "The lowest plasmon is taken as the first energy at which ε₁ rises through zero with an ε₂ under 2, or under 5 if that zero is sharp. The strongest peak of energy loss can lie far higher.", "The remaining notes are on the crystal's structure and ground state.", "r²SCAN+U can choose the wrong magnetic order, or give one to a crystal that really has none."], "caution": "The crystal's structure or ground state is in some doubt; see the notes after the results.", "structure": {"cell": {"a": 3.854, "c": 27.803}, "sites": [["Sr", "4e", 0, 0, 0.2985], ["Sr", "4e", 0, 0, 0.4315], ["Fe", "2a", 0, 0, 0], ["Fe", "4e", 0, 0, 0.1395], ["O", "4c", 0, 0.5, 0], ["O", "4e", 0, 0, 0.0704], ["O", "4e", 0, 0, 0.2086], ["O", "8g", 0, 0.5, 0.1386]], "relaxed_in": "r²SCAN+U (U = 2.5 eV on Fe)", "starting_structure": "a calculated one from the Alexandria database"}, "values": {"unscreened_plasma_energy_of_free_electrons_eV": 2.59, "least_unscreened_plasma_energy_over_polarisations_eV": 0.57, "polarisation_of_plasmon_and_onset": "across c", "lowest_plasmon_eV": 4.12, "interband_onset_eV": null, "width_of_clear_window_above_plasmon_eV": 0.0, "reflectance_percent": {"450 nm": 28, "550 nm": 20, "633 nm": 18, "650 nm": 18}, "permittivity_at_633_nm": {"ε1": 3.2, "ε2": 3.4}, "dip_in_reflectance": {"wavelength_nm": 700, "reflectance_percent": 17}, "interband_ε2": {"0.5 eV": 5.4, "0.75 eV": 6.7, "1 eV": 8.6, "1.25 eV": 7.4, "1.5 eV": 5.4, "2 eV": 3.3, "3 eV": 7.8, "5 eV": 1.1}, "colour_CIELAB": {"L*": 52, "a*": 3, "b*": -14, "C*": 14}, "sunlight_absorbed_by_an_opaque_piece_percent": 68, "daylight_through_a_10_nm_film_percent": 67, "width_of_hyperbolic_range_eV": 0.47, "absorption_of_a_small_sphere_in_water_um2_per_um3": {"400 to 700 nm": 14, "700 to 1350 nm": 15}, "mean_interband_ε2_from_800_to_2500_nm": 6.9}, "ground_state": {"method": "r²SCAN+U", "program": "dft", "energy_above_hull_meV_per_atom": 0, "magnetic_order": "ferromagnetic", "kind_of_order_is_decided_in_this_method": false}, "notes_on_the_results": {"notes": ["The free electrons' plasma energy is 2.59 eV (3.2 across c and 0.6 along c). The plasmon is given for light polarised across c, where the crystal conducts best. That polarisation's ε₁ first rises through zero at 1.50 eV, but with an ε₂ of 2.6 that is too damped to count as a plasmon. With such a loss a zero counts only if its width is under a fifth of its energy, and this one's width is 0.39 eV. The lowest zero that is sharp, or has little loss, is the plasmon at 4.12 eV. By axis, the lowest plasmons are: 4.12 eV (a zero at 1.50 eV is too damped) across c and none under 8 eV (a zero at 3.56 eV is too damped) along c.", "Up to 8 eV, the mean ε₂ of the transitions between bands has local peaks of 9.1 at 1.1 eV, 8.2 at 3.1 eV and 2.7 at 6.3 eV. For light polarised across c, the ε₂ of the transitions between bands is already over 1 at 0.3 eV, the lowest energy that is looked at, so no onset is given. But it falls under 1 higher up. Counting only energies below 5 eV, it stays there longest from 4.53 eV, and that stretch ends at 5.92 eV. It is over 1 at the plasmon, so no clear window, in which it would stay under 1, opens there.", "At 633 nm, by axis, ε is 3.5 + 2.3i across c and 2.8 + 5.7i along c. Depending on the polarisation, it reflects 14% across c and 26% along c, a contrast of 13 points by the unrounded values.", "Between 0.5 and 5 eV, a small sphere of it in water absorbs with its most prominent peak at 3.84 eV, where its cross-section for each volume is 69 μm² per μm³ and ε is −0.85 + 2.6i for the polarisation that absorbs most. The sphere's plasmon needs ε₁ near −3.5 and a small ε₂.", "From 0.3 eV, the lowest energy that is looked at, to 0.77 eV the crystal is hyperbolic: ε₁ is negative for one polarisation and positive for another, and in both larger in size than ε₂. The loss matters least at 0.39 eV, where ε is −50 + 19i across c and 18 + 5.5i along c. Its upper end is set by the positive ε₁, and just beyond it ε is 13 + 13i along c.", "The remaining notes are on the crystal's structure and ground state.", "The magnetic order is undecided, since the lowest states are too close to rank with confidence.", "The Fe ions lie on a symmetry axis and, by a rough count from the net moment, may have their d level partly filled, and no run started from a Jahn–Teller distortion that alternates from ion to ion. So r²SCAN+U could have missed a gap that needs such a distortion, or an order of the orbitals or charges.", "The crystal comes out as a metal with its U, which suits insulators: a U favours moments, and an order of charges or orbitals that would open a gap can be missed."]}, "run_times": {"this_property": ["r²SCAN+U single point with independent-particle optics (17 atoms, 484 k-points, 242-point k-mesh for the optics, 185 bands, k·p interpolation between the k-points, spin-polarised): 81 s on 16 vCPUs (AMD EPYC)."]}}